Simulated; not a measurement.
{"series": "A metal's adatom takes a ligand from the terrace and desorbs (the element that it takes: F; the atoms of that element that it already has: 2; its other ligands, which are O atoms: 1; the atoms of that element on the cell's terrace: 9)", "what_changes": "the metal and its face", "about": "These values are gathered from the members' own records, and the series may have further members that aren't given here. A pair of members is compared in the methods that have both. The methods disagree on it if two put it in opposite orders, each by more than any stated margin, and it's otherwise too close to tell if one is within that margin. Signs are counted likewise. A percentage is null where the mean size is within the margin. Agreement between methods doesn't show that they're right.", "quantities": [{"quantity": "the barrier to the ligand's uptake, from the lowest earlier minimum, in eV"}, {"quantity": "the reaction energy of the ligand's uptake, to the lowest adsorbed product found, in eV", "methods_and_checks": ["Plane-wave PAW DFT on slabs in the DFT code, with no zero-point terms. A learned potential proposed the structures, r²SCAN+rVV10 converged them, and any other method is a single point on those. This sort of step hasn't been checked against measurements. In a related check of 14 measured bonds of H, O, Cl and I atoms to metals, r²SCAN+rVV10 overbound by a mean 12% (28% in the four with a halogen), where RPBE erred by 5%. RPBE has no dispersion term, so can put a state that dispersion binds, as it does a large adsorbed molecule, far too high. The methods' agreement is therefore also counted without it."], "agreement": {"margin": 0.03, "all methods but RPBE": {"on_each_pair's_order": {"agree": 14, "disagree": 0, "too_close_to_tell": 1}}, "all methods": {"on_each_pair's_order": {"agree": 12, "disagree": 2, "too_close_to_tell": 1}}, "rev-vdW-DF2 against r²SCAN+rVV10": {"on_each_pair's_order": {"agree": 14, "disagree": 0, "too_close_to_tell": 1}, "mean_difference": 0.0383, "mean_absolute_difference_as_percent_of_the_mean_size": 31.5}, "RPBE against r²SCAN+rVV10": {"on_each_pair's_order": {"agree": 12, "disagree": 2, "too_close_to_tell": 1}, "mean_difference": 0.0883, "mean_absolute_difference_as_percent_of_the_mean_size": 46.3}}}, {"quantity": "the desorption energy of the lowest adsorbed product found, in eV", "methods_and_checks": ["Plane-wave PAW DFT on slabs in the DFT code, with no zero-point terms. A learned potential proposed the structures, r²SCAN+rVV10 converged them, and any other method is a single point on those. This sort of step hasn't been checked against measurements. In a related check of 14 measured bonds of H, O, Cl and I atoms to metals, r²SCAN+rVV10 overbound by a mean 12% (28% in the four with a halogen), where RPBE erred by 5%. RPBE has no dispersion term, so can put a state that dispersion binds, as it does a large adsorbed molecule, far too high. The methods' agreement is therefore also counted without it."], "agreement": {"margin": 0.03, "all methods but RPBE": {"on_each_pair's_order": {"agree": 13, "disagree": 1, "too_close_to_tell": 1}}, "all methods": {"on_each_pair's_order": {"agree": 11, "disagree": 3, "too_close_to_tell": 1}}, "rev-vdW-DF2 against r²SCAN+rVV10": {"on_each_pair's_order": {"agree": 13, "disagree": 1, "too_close_to_tell": 1}, "mean_difference": -0.698, "mean_absolute_difference_as_percent_of_the_mean_size": 16.4}, "RPBE against r²SCAN+rVV10": {"on_each_pair's_order": {"agree": 12, "disagree": 2, "too_close_to_tell": 1}, "mean_difference": -2.46, "mean_absolute_difference_as_percent_of_the_mean_size": 57.6}}}, {"quantity": "the reaction energy, to the product in the gas, in eV", "methods_and_checks": ["Plane-wave PAW DFT on slabs in the DFT code, with no zero-point terms. A learned potential proposed the structures, r²SCAN+rVV10 converged them, and any other method is a single point on those. This sort of step hasn't been checked against measurements. In a related check of 14 measured bonds of H, O, Cl and I atoms to metals, r²SCAN+rVV10 overbound by a mean 12% (28% in the four with a halogen), where RPBE erred by 5%. RPBE has no dispersion term, so can put a state that dispersion binds, as it does a large adsorbed molecule, far too high. The methods' agreement is therefore also counted without it."], "agreement": {"margin": 0.03, "all methods but RPBE": {"on_each_pair's_order": {"agree": 12, "disagree": 1, "too_close_to_tell": 2}}, "all methods": {"on_each_pair's_order": {"agree": 11, "disagree": 2, "too_close_to_tell": 2}}, "rev-vdW-DF2 against r²SCAN+rVV10": {"on_each_pair's_order": {"agree": 12, "disagree": 1, "too_close_to_tell": 2}, "mean_difference": -0.662, "mean_absolute_difference_as_percent_of_the_mean_size": 16.2}, "RPBE against r²SCAN+rVV10": {"on_each_pair's_order": {"agree": 14, "disagree": 1}, "mean_difference": -2.37, "mean_absolute_difference_as_percent_of_the_mean_size": 57.9}}}]}